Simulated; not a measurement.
{"formula": "Ca5V3O12F", "space_group": "P6_3/m", "property": "refractive index and optical absorption", "method": {"name": "r²SCAN by independent particles, moved to HSE06's gap, without excitons, local fields, phonons or spin–orbit coupling", "program": "dft", "known_error": "In our tests on 54 crystals with direct gaps over 1.2 eV, it missed the refractive index measured below the gap by 3% on average, while Abbe numbers were about a quarter too high, and absorption near the edge was often only half the measured."}, "notes": ["The onsets share the error of HSE06's gap. In our tests on 35 oxides of early transition metals to which it gave over 4 eV, HSE06's gap was always wider than the measured one, mostly an edge of absorption, by 1.0 eV on average.", "The remaining notes are on the crystal's structure and ground state.", "In our tests on thirteen oxides of pentavalent V, the gap in r²SCAN was from 13% narrower than the measured one to 30% wider, and more often wider."], "structure": {"cell": {"a": 9.74, "c": 6.943}, "sites": [["Ca", "4f", "1/3", "2/3", 0.0018], ["Ca", "6h", 0.2437, 0.006, 0.25], ["V", "6h", 0.4002, 0.3711, 0.25], ["O", "6h", 0.1706, 0.6769, 0.25], ["O", "6h", 0.5281, 0.1329, 0.25], ["O", "12i", 0.0883, 0.3358, 0.5568], ["F", "2a", 0, 0, 0.25]], "relaxed_in": "r²SCAN", "starting_structure": "a calculated one from the Alexandria database"}, "values": {"refractive_index_at_long_wavelengths": 1.89, "electronic_permittivity": 3.58, "refractive_index_at_589_nm": 1.93, "refractive_index_at_589_nm_by_polarisation": {"across c": 1.93, "along c": 1.92}, "birefringence_at_long_wavelengths": 0.008, "birefringence_at_589_nm": 0.01, "abbe_number": 33, "onset_of_direct_absorption_at_1_per_μm_eV": 5.58, "onset_above_band_gap_eV": 0.03, "onset_of_direct_absorption_at_10_per_μm_eV": 5.66, "direct_absorption_at_589_nm_per_μm": 0, "efficiency_of_an_ideal_solar_cell_0.5_μm_thick_by_direct_absorption_percent": 0.0}, "ground_state": {"method": "r²SCAN", "program": "dft", "energy_above_hull_meV_per_atom": 0, "magnetic_order": "none"}, "notes_on_the_results": {"notes": ["Every transition is moved up by 1.25 eV, which makes the least direct gap 5.58 eV, as in HSE06. The band gap in HSE06 is 5.55 eV, and without phonons nothing is absorbed between the two.", "The transition across r²SCAN's least direct gap, at H, is forbidden or nearly so: its Kane energy 2|p|²/m is under 0.01 eV. The first transition at that point whose mean Kane energy is 1 eV or more lies 0.09 eV higher. But absorption is strong just above that gap, so the transition across the least direct gap doesn't describe the edge.", "The polarisations' onsets lie close together: their spread, from where one reaches 1 per μm to where all do, is 0.01 eV.", "Up to 13 eV, the mean ε₂, smoothed by 0.1 eV, has peaks of 4.9 at 6.1 eV, 5.0 at 8.2 eV, 5.8 at 9.2 eV and 2.8 at 11.7 eV."]}, "run_times": {"this_property": ["HSE06 single point with band energies (42 atoms, 12 k-points, bands at 5 k-points): 60 s on 16 vCPUs (AMD EPYC).", "r²SCAN single point with independent-particle optics (42 atoms, 36 k-points, 371 bands, k·p interpolation between the k-points): 6.0 min on 4 vCPUs (Intel Xeon).", "r²SCAN single point with independent-particle optics (42 atoms, 36 k-points, 1 k-point for the optics, 151 empty bands): 2.7 min on 4 vCPUs (Intel Xeon).", "Together these used 51 vCPU-minutes."]}}